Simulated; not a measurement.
{"formula": "Cs3IrCl7", "space_group": "P4/mbm", "property": "Bader charges", "method": {"name": "r²SCAN+rVV10, with Bader's analysis of the density", "program": "our DFT code", "known_error": "In our tests on over 100 crystals, our DFT code's and VASP's mean charges of an element differed by 0.01 e in the median, and by about 0.3 e at most, in perchlorates, where our DFT code's match a calculation with all the electrons."}, "notes": ["Sites are numbered by element in the order of the structure's list, and are given only where an element's atoms differ by 0.05 e or more.", "A Bader charge is not an oxidation state: in a salt it's usually smaller, and in an alloy it also counts how the atoms share the space.", "Our own script averages the atoms' charges, and gives any maximum of the density on a bond between two like atoms of a non-metal or metalloid to those atoms.", "The values leave out spin–orbit coupling.", "The remaining notes are on the crystal's structure and ground state.", "Without a U, the gap in r²SCAN+rVV10 of a compound with moments on an open d shell can be several times too narrow.", "The magnetic orders were compared without spin–orbit coupling, which is strong on Ir, and can change which is lowest.", "r²SCAN+rVV10 can choose the wrong magnetic order, or give one to a crystal that really has none."], "caution": "The crystal's structure or ground state is in some doubt; see the notes after the results.", "values": {"mean_charges_e": {"Cs": 0.88, "Ir": 1.27, "Cl": -0.56}, "charges_of_unlike_sites_e": {"Cl1": -0.86, "Cl2": -0.54, "Cl3": -0.49}, "mean_basin_volumes_Å3": {"Cs": 37.8, "Ir": 13.9, "Cl": 30.9}}, "structure": {"cell": {"a": 9.854, "c": 7.08}, "sites": [["Cs", "2a", 0, 0, 0], ["Cs", "4h", 0.1799, 0.6799, 0.5], ["Ir", "2d", 0, 0.5, 0], ["Cl", "2b", 0, 0, 0.5], ["Cl", "4g", 0.1689, 0.6689, 0], ["Cl", "8k", 0.3828, 0.8828, 0.2308]], "relaxed_in": "r²SCAN+rVV10", "starting_structure": "a calculated one from the Alexandria database"}, "ground_state": {"method": "r²SCAN+rVV10", "program": "our DFT code", "energy_above_hull_meV_per_atom": 32, "magnetic_order": "antiferromagnetic"}, "notes_on_the_results": {"notes": ["The remaining notes are on the crystal's structure and ground state.", "The ground state's band edges weren't searched for again with spin–orbit coupling, so its gap with that may be too wide.", "Spin–orbit coupling takes the ground state's largest spin moment from 0.54 to 0.33 μB."]}, "run_times": {"this_property": ["Our DFT code, r²SCAN+rVV10 single point with Bader charges (44 atoms, 32 k-points, spin-polarised): 3.6 min on 16 vCPUs (Intel Xeon)."]}}